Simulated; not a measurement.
{"material": "Pnma Pd₃B(001) on Im-3m K(110)", "family": "joints between two conductors", "design": {"substrate": "K", "film": "Pd3B", "fit": 1}, "method": "One abrupt interface between two stoichiometric slabs in vacuum, at 0 K, with the film strained to the substrate. Indices are on the axes of each space group's standard setting. Each crystal was relaxed beforehand in r²SCAN+rVV10 in VASP. The learned potential PET-MAD ranked its faces and endings, and with D3 chose the arrangement, and but for magnetic metals and some other magnets set the film's thinning and inner displacements and each slab's far face, which DFT holds as they are. r²SCAN+rVV10 in our DFT code (PAW, 480 eV, dipole correction) relaxed up to 6 Å on each side of the interface, and the same atoms of each slab alone, for up to three pairs of endings. The values are those of the pair with the highest work of separation less the cost of its two cuts, which is the potential's less what the bare slabs gain in DFT.", "check_against_measurements": {"summary": "The works were compared with published values for 30 pairs. The 6 pairs of solid elements, whose values rest on estimated surface energies, were 0.27 J/m² off (root mean square), but the 24 of a metal on a carbide, nitride or boride, mostly measured as liquid drops and then raised by 28% (the median by which the solid metals' calculated surface energies exceed their liquids' measured surface tensions), were 1.3 J/m² too high on average, and their differences hardly beat predicting none (1.15 against 1.26 J/m²). The work functions of 41 faces, nearly all of elements, were 0.31 eV off, and 0.11 eV too low on average. Works between other compounds, and the distance, are unchecked. About a fifth of the library was added after this comparison: most of its magnets, ordered alloys and semimetals, every crystal of over 24 atoms, and those with Pr, Nd or a noble gas.", "properties": {"work of separation": {"bar": "missed, with an error in a change of 1.18 J/m², against a bar of 0.45 and 1.44 for predicting no change", "least_change_taken_as_resolved": "1.45 J/m²"}, "contact potential": {"bar": "missed, with an error in a change of 0.41 eV, against a bar of 0.30 and 0.82 for predicting no change", "least_change_taken_as_resolved": "0.45 eV"}}}, "warnings": ["Nothing tests how far the two crystals would react in time, or whether this interface could be grown. Other faces, endings or oxygen contents can give very different values."], "substrate": {"formula": "K", "space_group": "Im-3m", "lattice_lengths_A": [5.304, 5.304, 5.304], "face": "(110)", "cells_in_the_ending": 1, "outer_planes_before_relaxing": "K, K at 3.8 Å", "bare_work_function_eV": 2.38}, "film": {"formula": "Pd3B", "space_group": "Pnma", "lattice_lengths_A": [5.474, 7.608, 4.852], "face": "(001)", "cells_in_the_ending": 1, "outer_planes_before_relaxing": "B, Pd₃ at 0.5 Å, Pd₃ at 1.3 Å, B at 1.8 Å", "on_the_relaxed_bare_face": "each element's outermost atom lies at a depth of 0.0 Å for B and 0.1 Å for Pd", "note": "The lattice lengths are the unstrained crystal's, and the bare levels the strained film's.", "bare_work_function_eV": 5.0}, "fit": "1 cell of Pd₃B(001) on 2 of K(110), with [100] along [001], in 39.8 Å² and 48 atoms; the film is strained by −1.4% and −3.1% in the plane and +2.9% along its normal", "values": {"work_of_separation_J_per_m2": 1.42, "shortest_distance_across_A": 3.09, "contact_potential_eV": 2.63}, "standard_errors": {}, "definitions": {"work_of_separation_J_per_m2": "The energy to part the interface into two relaxed slabs, with the film still strained.", "shortest_distance_across_A": "The shortest distance between an atom of the substrate and one of the film.", "contact_potential_eV": "The film's work function less the substrate's, on the bare faces that join."}, "search": ["the learned potential PET-MAD, with D3's dispersion, relaxed 32 placings, and has a work of separation of 1.43 J/m² for this one", "Pd₃B ends, before relaxing and in one cell of its face, in B, Pd₃ at 0.5 Å, Pd₃ at 1.3 Å, B at 1.8 Å"], "other_endings": [], "bonding": "shortest distance across 3.09 Å (Pd–K, the film's atom first); contacts within 1.17 times their covalent radii and 0.7 Å of both atoms' shortest: Pd–K 22.6 per nm² at 3.09–3.53 Å, B–K 2.5 per nm² at 3.11 Å", "structure": {"cell_A": [[3.062, 4.331, 0.0], [-6.125, 4.331, 0.0], [0.0, 0.0, 38.4]], "symbols": "K K K K K K K K B Pd Pd Pd Pd Pd Pd B B Pd Pd Pd Pd Pd Pd B B Pd Pd Pd Pd Pd Pd B B Pd Pd Pd Pd Pd Pd B B Pd Pd Pd Pd Pd Pd B", "substrate_atoms": 8, "positions_from_the_learned_potential_A": [[-4.59, 6.49, 7.01], [3.06, 4.33, 10.76], [-4.62, 6.42, 14.48], [-2.59, 7.91, 18.43], [0.0, 6.49, 7.01], [-1.53, 4.33, 10.76], [0.03, 6.47, 14.5], [-0.74, 3.99, 18.54], [-5.34, 4.08, 31.39], [-0.87, 3.9, 31.35], [-1.98, 6.43, 31.35], [1.88, 3.71, 31.35], [-3.49, 4.3, 30.65], [0.38, 1.57, 30.65], [-2.41, 1.73, 30.47], [-3.74, 6.34, 30.05], [-1.35, 3.22, 29.48], [-2.65, 7.89, 28.99], [-1.55, 5.28, 28.87], [0.66, 3.73, 28.86], [-3.08, 3.13, 28.1], [-0.87, 1.57, 28.1], [-4.18, 5.72, 28.02], [0.2, 5.43, 27.54], [-5.25, 4.2, 26.98], [-0.88, 3.9, 26.5], [-1.98, 6.48, 26.4], [1.94, 3.72, 26.39], [-3.52, 4.33, 25.63], [0.41, 1.56, 25.63], [-2.41, 1.74, 25.53], [-3.73, 6.36, 25.04], [-1.32, 3.26, 24.49], [-2.65, 7.88, 24.0], [-1.55, 5.29, 23.93], [0.67, 3.72, 23.92], [-3.09, 3.11, 23.16], [-0.87, 1.55, 23.16], [-4.18, 5.71, 23.01], [0.19, 5.4, 22.52], [-5.25, 4.15, 21.99], [-0.87, 3.88, 21.6], [-1.93, 6.46, 21.36], [1.93, 3.75, 21.36], [-3.47, 4.26, 20.65], [0.35, 1.56, 20.66], [-2.38, 1.75, 20.61], [-3.81, 6.23, 20.66]], "relaxed_positions_A": [[-4.59, 6.49, 7.01], [3.06, 4.33, 10.76], [-4.58, 6.41, 14.48], [-2.56, 8.01, 18.38], [0.0, 6.49, 7.01], [-1.53, 4.33, 10.76], [0.07, 6.46, 14.53], [-0.76, 4.06, 18.5], [-5.35, 4.06, 31.4], [-0.88, 3.88, 31.37], [-1.99, 6.4, 31.37], [1.87, 3.68, 31.36], [-3.5, 4.28, 30.67], [0.37, 1.55, 30.67], [-2.42, 1.71, 30.49], [-3.75, 6.32, 30.07], [-1.36, 3.2, 29.5], [-2.66, 7.86, 29.0], [-1.56, 5.26, 28.89], [0.64, 3.7, 28.88], [-3.09, 3.11, 28.12], [-0.88, 1.54, 28.12], [-4.19, 5.7, 28.04], [0.19, 5.4, 27.56], [-5.27, 4.18, 26.99], [-0.89, 3.88, 26.51], [-1.99, 6.46, 26.42], [1.93, 3.7, 26.41], [-3.53, 4.3, 25.64], [0.4, 1.53, 25.65], [-2.42, 1.71, 25.55], [-3.73, 6.35, 25.06], [-1.33, 3.24, 24.51], [-2.65, 7.88, 24.01], [-1.55, 5.28, 23.94], [0.66, 3.72, 23.93], [-3.09, 3.1, 23.17], [-0.88, 1.54, 23.17], [-4.18, 5.72, 23.02], [0.19, 5.39, 22.55], [-5.27, 4.17, 21.99], [-0.88, 3.89, 21.59], [-1.94, 6.46, 21.36], [1.91, 3.74, 21.36], [-3.48, 4.26, 20.68], [0.34, 1.56, 20.68], [-2.38, 1.76, 20.64], [-3.81, 6.23, 20.6]], "largest_force_eV_per_A": 0.017}, "run_times": ["structure search with the learned potential PET-MAD and D3 (48 atoms): 146 s on 16 vCPUs (AMD EPYC).", "r²SCAN+rVV10 relaxation of a slab in our DFT code, 2 runs (40 to 48 atoms): 50 to 100 s each on 16 vCPUs (Intel Xeon).", "r²SCAN+rVV10 single point of a slab in our DFT code, 2 runs (40 to 48 atoms): 61 to 74 s each on 16 vCPUs (Intel Xeon).", "r²SCAN+rVV10 relaxation of a slab in our DFT code (8 atoms): 18 s on 16 vCPUs (AMD EPYC).", "r²SCAN+rVV10 single point of a slab in our DFT code (8 atoms): 40 s on 16 vCPUs (Intel Xeon)."]}